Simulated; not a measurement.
{"property": "hyperfine couplings of a paramagnetic defect, as ESR and ENDOR would see them", "host": "bixbyite In₂O₃", "formula": "In2O3", "defect": "Cd on a site of In", "symbol": "Cd_In", "charge": 1, "spin_S": "1", "lies_on": "site 2 of In's 2 kinds (6 O at a mean 2.19 Å in the crystal)", "method": "Every coupling is calculated by DFT, and not measured, in the plane-wave PAW program VASP 6.6.1 (a patched build), with the tensors as in Szász, Hornos, Marsman and Gali (Phys. Rev. B 88, 075202). Each is under its method's name: the screened hybrid HSE06; DD-PBE0, an unscreened hybrid with a share of 1/ε∞ = 0.232 of exact exchange (with ε∞ from r²SCAN in our DFT code); the meta-GGA r²SCAN; or the GGA PBEsol. With less exact exchange a trapped carrier tends to spread further. The cell has 160 sites, on r²SCAN's lattice from our DFT code, with the Γ point alone, a cutoff of 400 eV and the PAW files Cd_GW, In_d and O. The starting structure and the spin came from an earlier search over sites, shapes and spins, in r²SCAN and HSE06 in our DFT code. HSE06 relaxed it at that spin, aiming at forces under 0.05 eV/Å. Each method was then made self-consistent at that one structure and spin, from HSE06's orbitals. The contact term includes VASP's perturbative term for the core's polarisation at O, which VASP finds with a GGA's potential in every method. It leaves out the frozen core's polarisation at Cd and In. No zero-field splitting is given, since this method can't give one for spins on heavier atoms or on separate anions. The calculation is scalar-relativistic, with no spin–orbit coupling, and so has no g shift and no orbital term. It has no vibrations either. Nuclear spins, moments and abundances are from EasySpin's table, after Stone (IAEA INDC(NDS)-0658 and 0650).", "lab_check": "For nuclei other than transition-metal guests' own, the method passed its check against 73 measured couplings of 45 centres: HSE06's median error in a coupling's size was 7%, with 65 within 30%. DD-PBE0's was 7%, r²SCAN's 10% and PBEsol's 19%. HSE06's median error in 16 measured quadrupole couplings' sizes was 8%, and 58 of 71 centres had the point group of their source's model. Signs weren't checked, and many of the measured values were read from abstracts or from others' tables. Another 8 measured centres have no finished calculation.", "known_error": "In tests in HSE06 on a few centres, the largest coupling of the atom with the most spin changed by up to 7% in a cell twice as large (5 centres, in SiC, AlN, Si₃N₄ and HfO₂), by up to 3% with a higher cutoff and finer grids (9 centres), and by under 1% when relaxed further (10). In the first two of those tests, weaker couplings changed by up to 11% and 6%. All of those were at the Γ point. For five more centres in smaller cells of InGaZnO₄, In₂O₃ and ZnO, three of them at a mean-value point, the higher cutoff and finer grids changed none by over 4%. In narrower gaps the spin reaches further, and the errors are larger: for Se⁺ in Si, in PBEsol, 512 sites on a mesh changed the nearest Si's coupling by about 20%, and a weaker one by over a factor of two. Each PAW file was tested on a few small radicals or free ions, against all-electron X2C in PySCF in the same functional, with the coupling's operator by our own code. Each isotope below has VASP's error in a for the worst test with s-like spin, and for the worst with pure p or d spin, whose a comes from polarisation alone, where there was such a test. Those errors are percentages of the all-electron HSE06 value, and a positive one lies on the side away from zero. With p or d spin, much of r²SCAN's and PBEsol's difference from HSE06 in a is this error in the core's treatment, so b and the atoms' spins compare the functionals more fairly. The field gradients weren't tested in that way. Quadrupole couplings of B, Zn, Ga, Ge and In may be somewhat off. Searching 47 defects again, with three times the random moves, found a state that was over 0.1 eV lower at 5 of their 154 stable charges (3%), all in oxides.", "definitions": "Couplings are for H = S·A·I, with the state's whole spin S, and include the sign of the isotope's magnetic moment. The isotropic part a is the contact term. The axial part b is half of the dipolar principal value of largest size, so an axial tensor has a + 2b along its axis and a − b across it. At g = 2, 28.0 MHz splits a line by 1 mT. Vzz is the electric field gradient's principal value of largest size, and η is |Vxx − Vyy|/|Vzz|. In the methods other than HSE06, b and Vzz are from the principal values whose axes lie nearest to HSE06's. An atom's spin is the net spin, in electrons, of all the space that is nearer to it than to any other atom, so a vacancy's is shared among its neighbours. The parts by angular momentum are those within its PAW sphere, which misses much of a diffuse orbital and can take in some of a neighbour's. Places are in Å from the defect's middle. They and the axes are in the Cartesian frame of the primitive cell below. A small v is a vacancy.", "notes": ["The search met a lower state, at this charge or another, in which the host had rearranged further or another defect had formed. That state wasn't taken as a start.", "The a of Cd is rough here, as it leaves out the core's polarisation. VASP's term for that is 14% of it in PBEsol."], "structure_in_HSE06": {"in_words": "One Cd lies on a 6-fold site of In, with 6 O at 2.15 to 2.36 Å.", "atoms_as_element_x_y_z_spin": ["Cd 0.00 0.00 0.00 0.07", "O -1.02 1.17 1.48 0.10", "O 1.02 -1.17 1.49 0.10", "O 1.34 1.57 -0.87 0.12", "O -1.35 -1.57 -0.87 0.12", "O 1.50 -1.23 -1.31 0.63", "O -1.52 1.23 -1.32 0.63"]}, "spin_on_all_atoms_by_element": {"HSE06": {"Cd": 0.07, "In": -0.06, "O": 1.99}, "DD-PBE0": {"Cd": 0.07, "In": -0.05, "O": 1.98}, "r²SCAN": {"Cd": 0.1, "In": -0.05, "O": 1.96}, "PBEsol": {"Cd": 0.11, "In": -0.03, "O": 1.92}}, "isotopes": {"¹¹¹Cd": {"I": "1/2", "γ/2π_MHz/T": -9.069, "natural_abundance_percent": 12.8, "tests_on_radicals": {"with s-like spin": {"all_electron_a_in_HSE06_MHz": -3658, "VASP's_error_percent": {"HSE06": -2, "r²SCAN": -4, "PBEsol": 2}}, "VASP's_error_in_b_in_HSE06_percent": 3}}, "¹⁷O": {"I": "5/2", "γ/2π_MHz/T": -5.774, "Q_barn": -0.0256, "natural_abundance_percent": 0.038, "tests_on_radicals": {"with s-like spin": {"all_electron_a_in_HSE06_MHz": -275, "VASP's_error_percent": {"HSE06": 3, "r²SCAN": 15, "PBEsol": 6}}, "with pure p spin": {"all_electron_a_in_HSE06_MHz": -58.8, "VASP's_error_percent": {"HSE06": 5, "r²SCAN": 69, "PBEsol": 19}}, "VASP's_error_in_b_in_HSE06_percent": 2}}, "¹¹⁵In": {"I": "9/2", "γ/2π_MHz/T": 9.386, "Q_barn": 0.77, "natural_abundance_percent": 95.71, "tests_on_radicals": {"with s-like spin": {"all_electron_a_in_HSE06_MHz": 3007, "VASP's_error_percent": {"HSE06": -3, "r²SCAN": 0, "PBEsol": 1}}, "with pure p spin": {"all_electron_a_in_HSE06_MHz": -489, "VASP's_error_percent": {"HSE06": -3, "r²SCAN": 2, "PBEsol": -2}}, "VASP's_error_in_b_in_HSE06_percent": 0}}}, "about_the_shells": "No symmetry was imposed on the runs. The approximate point group has those of the crystal's operations that keep the nearby atoms within 0.07 Å (0.2 Å in a flexible network, if its bonds match), and the main spins and their couplings within 15%, in HSE06 or on a mesh if one was run. Spins and tensors are averaged over it, since the supercell and its k-point often have less symmetry than the defect. Where they split like nuclei by more than that, the group found is too low. A shell is the nuclei of one element that lie about as far from the defect's middle and whose principal values match within about 5% of the largest, by symmetry or by chance. Its values are their mean, and its place, neighbours and axis are those of one of them. Only the defect's own atoms, those with the most spin and the most strongly coupled are given, and none that lies nearly as close to the defect's image in the next cell. The values are for one frozen structure, whose spin can be gathered on fewer atoms than ESR finds. A real centre that hops or tunnels between like distortions shows their average, and one on another of the host's sites may differ.", "approximate_point_group": "C2", "shells": [{"nucleus": "¹¹¹Cd", "count": 1, "role": "the defect's own", "place_Å": "0.00 0.00 0.00", "from_the_nearest_atom_with_the_most_spin_Å": 2.34, "neighbours": "6 O at 2.15 to 2.36 Å", "spin_on_each_atom": {"HSE06": 0.069, "DD-PBE0": 0.072, "r²SCAN": 0.096, "PBEsol": 0.111}, "spin_in_its_sphere_in_HSE06": {"s": -0.032, "p": -0.029, "d": 0.122, "f": 0.005}, "isotropic_a_MHz": {"HSE06": 394, "DD-PBE0": 387, "r²SCAN": 318, "PBEsol": 201}, "axial_b_MHz": {"HSE06": 8.41, "DD-PBE0": 8.55, "r²SCAN": 9.08, "PBEsol": 9.62}, "principal_values_in_HSE06_MHz": [410, 393, 377]}, {"nucleus": "¹⁷O", "count": 2, "role": "the one with the most spin in HSE06", "place_Å": "-1.52 1.23 -1.32", "neighbours": "3 In at 2.19 to 2.29 Å and 1 Cd at 2.36 Å", "spin_on_each_atom": {"HSE06": 0.635, "DD-PBE0": 0.623, "r²SCAN": 0.46, "PBEsol": 0.376}, "spin_in_its_sphere_in_HSE06": {"s": 0.01, "p": 0.531}, "isotropic_a_MHz": {"HSE06": -19.5, "DD-PBE0": -18.3, "r²SCAN": -28.0, "PBEsol": -7.76}, "core's_part_of_a_in_HSE06_MHz": 42.6, "axial_b_MHz": {"HSE06": -48.9, "DD-PBE0": -48.2, "r²SCAN": -35.8, "PBEsol": -28.2}, "principal_values_in_HSE06_MHz": [-117, 29.5, 29.3], "axis_of_b_in_HSE06": "0.64 -0.48 0.60", "quadrupole_coupling_eQVzz/h_MHz": {"HSE06": -10.6, "DD-PBE0": -10.4, "r²SCAN": -6.82, "PBEsol": -4.83}, "η_in_HSE06": 0.09}, {"nucleus": "¹¹⁵In", "count": 2, "place_Å": "-2.57 -0.43 -2.28", "from_the_nearest_atom_with_the_most_spin_Å": 2.19, "neighbours": "6 O at 2.13 to 2.19 Å", "spin_on_each_atom": {"HSE06": -0.009, "DD-PBE0": -0.008, "r²SCAN": -0.007, "PBEsol": -0.004}, "spin_in_its_sphere_in_HSE06": {"s": -0.006, "p": -0.007, "d": 0.001}, "isotropic_a_MHz": {"HSE06": -71.7, "DD-PBE0": -70.2, "r²SCAN": -68.7, "PBEsol": -54.9}, "axial_b_MHz": {"HSE06": -1.39, "DD-PBE0": -1.37, "r²SCAN": -1.14, "PBEsol": -0.8}, "principal_values_in_HSE06_MHz": [-74.4, -70.5, -70.0], "axis_of_b_in_HSE06": "0.10 0.99 0.06", "quadrupole_coupling_eQVzz/h_MHz": {"HSE06": -104, "DD-PBE0": -103, "r²SCAN": -94.1, "PBEsol": -95.5}, "η_in_HSE06": 0.34}, {"nucleus": "¹¹⁵In", "count": 2, "place_Å": "0.04 2.60 -2.26", "from_the_nearest_atom_with_the_most_spin_Å": 2.27, "neighbours": "6 O at 2.15 to 2.27 Å", "spin_on_each_atom": {"HSE06": -0.005, "DD-PBE0": -0.005, "r²SCAN": -0.005, "PBEsol": -0.004}, "spin_in_its_sphere_in_HSE06": {"s": -0.003, "p": -0.004}, "isotropic_a_MHz": {"HSE06": -40.4, "DD-PBE0": -39.5, "r²SCAN": -40.8, "PBEsol": -36.0}, "axial_b_MHz": {"HSE06": -0.72, "DD-PBE0": -0.7, "r²SCAN": -0.66, "PBEsol": -0.47}, "principal_values_in_HSE06_MHz": [-41.8, -40.0, -39.3], "axis_of_b_in_HSE06": "0.73 0.61 -0.32", "quadrupole_coupling_eQVzz/h_MHz": {"HSE06": 169, "DD-PBE0": 168, "r²SCAN": 153, "PBEsol": 154}, "η_in_HSE06": 0.38}, {"nucleus": "¹¹⁵In", "count": 2, "place_Å": "2.23 -2.61 0.37", "from_the_nearest_atom_with_the_most_spin_Å": 2.29, "neighbours": "6 O at 2.12 to 2.29 Å", "spin_on_each_atom": {"HSE06": -0.006, "DD-PBE0": -0.005, "r²SCAN": -0.005, "PBEsol": -0.004}, "spin_in_its_sphere_in_HSE06": {"s": -0.003, "p": -0.004, "d": -0.001}, "isotropic_a_MHz": {"HSE06": -30.1, "DD-PBE0": -29.7, "r²SCAN": -35.6, "PBEsol": -32.9}, "axial_b_MHz": {"HSE06": -0.81, "DD-PBE0": -0.79, "r²SCAN": -0.73, "PBEsol": -0.59}, "principal_values_in_HSE06_MHz": [-31.8, -29.8, -28.9], "axis_of_b_in_HSE06": "0.32 -0.66 0.68", "quadrupole_coupling_eQVzz/h_MHz": {"HSE06": 198, "DD-PBE0": 196, "r²SCAN": 172, "PBEsol": 165}, "η_in_HSE06": 0.49}, {"nucleus": "¹⁷O", "count": 2, "place_Å": "-1.35 -1.57 -0.87", "from_the_nearest_atom_with_the_most_spin_Å": 2.84, "neighbours": "3 In at 2.16 to 2.19 Å and 1 Cd at 2.25 Å", "spin_on_each_atom": {"HSE06": 0.12, "DD-PBE0": 0.123, "r²SCAN": 0.142, "PBEsol": 0.14}, "spin_in_its_sphere_in_HSE06": {"s": 0.003, "p": 0.111}, "isotropic_a_MHz": {"HSE06": -6.0, "DD-PBE0": -5.66, "r²SCAN": -8.88, "PBEsol": -3.21}, "core's_part_of_a_in_HSE06_MHz": 9.03, "axial_b_MHz": {"HSE06": -10.0, "DD-PBE0": -10.2, "r²SCAN": -11.4, "PBEsol": -10.7}, "principal_values_in_HSE06_MHz": [-26.1, 4.56, 3.52], "axis_of_b_in_HSE06": "0.65 0.68 0.33", "quadrupole_coupling_eQVzz/h_MHz": {"HSE06": -2.32, "DD-PBE0": -2.36, "r²SCAN": -2.61, "PBEsol": -2.44}, "η_in_HSE06": 0.82}, {"nucleus": "¹¹⁵In", "count": 2, "place_Å": "2.89 2.54 0.30", "from_the_nearest_atom_with_the_most_spin_Å": 4.33, "neighbours": "6 O at 2.13 to 2.22 Å", "spin_on_each_atom": {"HSE06": -0.001, "DD-PBE0": -0.001, "r²SCAN": -0.001, "PBEsol": 0.0}, "spin_in_its_sphere_in_HSE06": {"s": -0.002, "p": -0.001, "d": 0.002}, "isotropic_a_MHz": {"HSE06": -24.4, "DD-PBE0": -24.0, "r²SCAN": -29.4, "PBEsol": -22.9}, "axial_b_MHz": {"HSE06": 0.55, "DD-PBE0": 0.57, "r²SCAN": 0.47, "PBEsol": 0.53}, "principal_values_in_HSE06_MHz": [-25.1, -24.8, -23.3], "axis_of_b_in_HSE06": "0.73 0.28 0.62", "quadrupole_coupling_eQVzz/h_MHz": {"HSE06": -109, "DD-PBE0": -108, "r²SCAN": -102, "PBEsol": -104}, "η_in_HSE06": 0.71}, {"nucleus": "¹⁷O", "count": 2, "place_Å": "-1.02 1.17 1.48", "from_the_nearest_atom_with_the_most_spin_Å": 2.84, "neighbours": "1 Cd at 2.15 Å and 3 In at 2.18 to 2.21 Å", "spin_on_each_atom": {"HSE06": 0.103, "DD-PBE0": 0.105, "r²SCAN": 0.139, "PBEsol": 0.143}, "spin_in_its_sphere_in_HSE06": {"s": 0.003, "p": 0.095}, "isotropic_a_MHz": {"HSE06": -6.76, "DD-PBE0": -6.54, "r²SCAN": -10.9, "PBEsol": -5.26}, "core's_part_of_a_in_HSE06_MHz": 7.76, "axial_b_MHz": {"HSE06": -8.68, "DD-PBE0": -8.89, "r²SCAN": -11.3, "PBEsol": -11.2}, "principal_values_in_HSE06_MHz": [-24.1, 2.23, 1.61], "axis_of_b_in_HSE06": "-0.33 0.48 0.81", "quadrupole_coupling_eQVzz/h_MHz": {"HSE06": -2.24, "DD-PBE0": -2.29, "r²SCAN": -2.72, "PBEsol": -2.85}, "η_in_HSE06": 0.51}], "agreement_between_methods": {"about": "Each is against HSE06. The overlap is 1 − Σ|s − s′|/Σ(|s| + |s′|) over all atoms, and is 1 where their spins are the same. The counts and the mean are over the shells above that have a principal value of 5 MHz or more in HSE06, and the mean is of the changes' sizes, in the principal value whose axis lies nearest to that of HSE06's largest. DD-PBE0 has nearly HSE06's share of exact exchange in this host, so their agreement is little test.", "DD-PBE0": {"overlap_of_the_atoms'_spins": 0.99, "shells_with_the_same_sign_of_a": "8 of 8", "same_strongest_shell": true, "mean_change_in_the_largest_principal_value_percent": 2}, "r²SCAN": {"overlap_of_the_atoms'_spins": 0.83, "shells_with_the_same_sign_of_a": "8 of 8", "same_strongest_shell": true, "mean_change_in_the_largest_principal_value_percent": 17}, "PBEsol": {"overlap_of_the_atoms'_spins": 0.75, "shells_with_the_same_sign_of_a": "8 of 8", "same_strongest_shell": true, "mean_change_in_the_largest_principal_value_percent": 20}}, "host_crystal": {"space_group": "Ia-3", "primitive_cell_Å": ["5.0785 5.0785 5.0785", "5.0785 -5.0785 -5.0785", "-5.0785 5.0785 -5.0785"], "supercell_matrix": [[-1, 1, 0], [-1, -1, -2], [-1, -2, -1]], "nearest_image_Å": 14.4}, "run_times": ["a rough start in PBEsol or PBEsol+U, an HSE06 relaxation, and the couplings in HSE06 and then in the three other methods, in VASP (160 atoms): 6,622 s on 32 vCPUs (Intel Xeon)."]}